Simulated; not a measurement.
{"fragment": "SiCl4", "formula": "SiCl4", "face": "MnP-type RhSi(011)", "about": "Part of a network of reactions for the thermal atomic layer deposition of RhSi on itself. The slab was cut from the crystal at rev-vdW-DF2's lattice (a = 5.570, b = 3.107, c = 6.393 Å), and is 7.0 Å thick, with its lowest 50% of atoms held and Si outermost. In rev-vdW-DF2 it had the lowest surface energy of 38 endings of 9 low-index faces that aren't polar, each in its smallest cell, at chemical potentials midway between those of the film's equilibria with its two neighbouring solids. In rev-vdW-DF2's tests of this slab with Cl, CO and an adatom, a finer k-mesh than the energies' moved an energy of adsorption by up to 0.02 eV (1.2%), and more held layers by 0.05 eV (3.8%), where the percentages are of those energies' mean size. The film is taken to be this form of the crystal, though it may grow in another, or be amorphous.", "method": "Plane-wave PAW DFT. rev-vdW-DF2 made the structures and vibrations, from starts that learned potentials proposed, and r²SCAN+rVV10, optB88-vdW and RPBE are single points on those structures. optB88-vdW is close kin to rev-vdW-DF2, so their agreement shows little, and RPBE has no dispersion, so it binds large fragments too weakly. A star marks what is adsorbed. Each fragment is alone in its cell on a clean face, where a film that grows is crowded and rough. Energies are electronic, with no zero-point energy unless they say so. The slab is Rh48Si48, with its lowest 48 atoms held, in a cell of 1.58 nm² by 25 Å, with a dipole correction. Its k-mesh is 2×2 shifted for structures and 2×2 shifted for energies, which are extrapolated from a Gaussian smearing of 0.2 eV. Each energy had a search for lower electronic states. rev-vdW-DF2's also tested for a magnet, and the other methods have spin only where it found one. Free molecules and solids were relaxed in rev-vdW-DF2 too, in cells and meshes of their own, and each method has one cutoff for them and the slab. Atoms count as bonded within 1.22 times the sum of their covalent radii plus 0.1 Å, and hollows of different stacking aren't told apart. Wavenumbers are with the slab held still, so by the reduced mass the stretch of a bond to one of its atoms is too low, by up to about half where that atom is much the lighter.", "search": "The learned potential PET-MAD relaxed 112 starts, which were made by bringing the free molecule down onto the face, so a form that lies behind a barrier isn't among them. It then tried 96 changes to the lowest. Another learned potential relaxed 144 more starts. DFT relaxed 5 of the proposed structures.", "known_errors": ["Against 9 binding energies of H, O and small molecules on Ru, Rh and Ir, derived from measurements, the mean absolute error was 0.33 eV (29% of the mean size) in rev-vdW-DF2, 0.49 (43%) in r²SCAN+rVV10, 0.33 (29%) in optB88-vdW and 0.29 (25%) in RPBE. In rev-vdW-DF2, all of them were too strong. RPBE's error is mostly that of NH₃ and two alkanes, which it binds too weakly or not at all. In rev-vdW-DF2, 7 differences between them of over 0.2 eV (0.61 on average) were 25% off, and 100% had the right sign. So rev-vdW-DF2 missed our pass mark (0.2 eV and 25%, with differences under 50% off and 85% right in sign). Trends between faces are barely tested. No measured case had a halogen, a precursor or a large ligand, or was on Mo or a compound.", "A random 75 early fragments were searched again, about three times as hard and from another seed. In rev-vdW-DF2 that found a state over 0.1 eV lower (3% of a mean formation energy) in 6 of them, by at most 0.8 eV. The larger ones among them had had about 50 to 65 starts on PET-MAD, where later ones have 112."], "adsorption_energy_eV": {"reaction": "SiCl4(g) → SiCl4*", "rev-vdW-DF2": -0.43, "r²SCAN+rVV10": -0.51, "optB88-vdW": -0.56, "RPBE": 0.28, "range": "0.84 eV, 189% of their mean size (0.13 eV without RPBE)", "signs": "differ, but only by RPBE's"}, "formation_energy_eV": {"reaction": "4 HCl(g) + SiH4(g) → SiCl4* + 4 H2(g)", "rev-vdW-DF2": -3.59, "r²SCAN+rVV10": -3.83, "optB88-vdW": -3.81, "RPBE": -2.47, "range": "1.36 eV, 40% of their mean size (0.24 eV without RPBE)", "signs": "agree"}, "desorption": {"about": "Whole, by detailed balance with an ideal gas, assuming that every collision sticks with no barrier, on 15 sites a nm². It may react sooner. The adsorbate's atoms vibrate harmonically on a rigid slab, with imaginary modes and those under 50 cm⁻¹ raised to that, which understates the entropy of what is loosely bound.", "°C": [200, 300, 400], "rev-vdW-DF2_zero_point_change_on_adsorbing_eV": 0.02, "free_energy_of_adsorption_at_10_Pa_eV": {"rev-vdW-DF2": [0.74, 0.97, 1.19], "r²SCAN+rVV10": [0.67, 0.9, 1.12], "optB88-vdW": [0.62, 0.85, 1.07]}, "log10_rate_constant_per_s": {"rev-vdW-DF2": [11.7, 12.3, 12.6], "r²SCAN+rVV10": [10.9, 11.6, 12.1], "optB88-vdW": [10.4, 11.2, 11.7], "range": [1.3, 1.1, 0.9]}, "unbound_at_this_structure_or_too_weakly_bound_for_a_rate_in": ["RPBE"]}, "in_rev-vdW-DF2": {"bonded": "no bond to the slab", "bonds_to_the_slab_Å": "none, and the nearest contact is 3.52 Å", "own_bonds_Å": {"Cl1–Si2": 2.04, "Si2–Cl3": 2.04, "Si2–Cl4": 2.04, "Si2–Cl5": 2.04}, "bader_charge_e": -0.04, "bader_charges_e": {"Cl1": -0.73, "Si2": 2.86, "Cl3": -0.71, "Cl4": -0.73, "Cl5": -0.73}, "work_function_eV": {"clean": 4.84, "with_it": 4.73}, "largest_move_of_a_slab_atom_Å": 0.02, "wavenumbers_cm-1": "8 16 22 33 35 37 138 139 203 206 206 391 572 576 590", "poses_and_their_eV_above_it_on_the_structures_mesh": [["no bond to the slab", 0.0], ["no bond to the slab", 0.02]], "structure_Å": "Cl1 0.00 0.00 2.71; Si2 -0.40 -1.77 3.64; Cl3 -0.81 -1.44 5.61; Cl4 1.22 -3.00 3.48; Cl5 -2.01 -2.66 2.76"}, "run_times": ["a search for a fragment's poses with the learned potential PET-MAD (101 atoms): 840 s on 16 vCPUs (AMD EPYC).", "relaxations with a learned potential, and not DFT (101 atoms): 17 s on one shared H100.", "rev-vdW-DF2 relaxation of a slab, 6 runs (96 to 101 atoms): 34 to 302 s each on 16 vCPUs (AMD EPYC, Intel Xeon).", "rev-vdW-DF2 single point on a slab, with a search for lower electronic states, 3 runs (96 to 101 atoms): 30 to 330 s each on 16 vCPUs (AMD EPYC).", "r²SCAN+rVV10 single point on a slab, with a search for lower electronic states, 2 runs (96 to 101 atoms): 131 to 138 s each on 16 vCPUs (AMD EPYC).", "optB88-vdW single point on a slab, with a search for lower electronic states, 2 runs (96 to 101 atoms): 26 to 37 s each on 16 vCPUs (AMD EPYC).", "RPBE single point on a slab, with a search for lower electronic states, 2 runs (96 to 101 atoms): 19 to 21 s each on 16 vCPUs (AMD EPYC).", "rev-vdW-DF2 force constants of an adsorbate by finite differences in the DFT code (101 atoms): 1,029 s on 16 vCPUs (AMD EPYC)."]}